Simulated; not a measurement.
{"material": "amorphous Si₀.₇Zr₀.₃O₂ on monolayer WS₂", "family": "amorphous insulators on monolayer channels", "design": {"channel": "WS2", "host": "Si", "guest": "Zr", "share": 0.3, "nitrogen": 0}, "what": "one periodic stack of amorphous Si₀.₇Zr₀.₃O₂ and monolayer WS₂, with two interfaces", "formula": "W12Zr12H8O84S24Si28", "method": "A stack is periodic, with one perfect trigonal prismatic sheet of 12 formula units between the two faces of a film of the insulator. The film was melted and quenched alone by the learned potential PET-MAD, with every mass set to 25 u, and four hydrogens on each face, which extra anions balance (two H₂O in an oxide). Restraints kept it within 21 Å, the anions apart, and each hydrogen on an anion near its face. That potential, with D3's dispersion, laid the sheet on the film and set the stack's height. Then r²SCAN+rVV10 relaxed its atoms for up to about eight steps at Γ, and r²SCAN at one other k-point lined up the sheet and the film's middle by the potentials at their atoms. The insulator's edges are medians over 6 cells of the glass alone, which PET-MAD quenched and r²SCAN relaxed. They are from PBE0 with 1/ε∞ of exact exchange, in one snapshot of PET-MAD's zero-point and 300 K vibrations. The sheet is cut from the 2H crystal, as r²SCAN+rVV10 relaxes that. Its edges are the free sheet's in HSE06, each moved as spin–orbit coupling moves r²SCAN's. The code is our DFT code, but for the crystal, the spin–orbit shifts and the glass's ε∞, which are VASP's.", "check_against_measurements": {"summary": "This method failed its check, against 20 barriers for holes by photoemission on MoS₂ and WS₂ of one or more layers. A change of insulator was 1.31 eV off (root mean square), where 0.5 was allowed and predicting no change gives 1.28. The values were 1.0 eV off, and the worst, one each of TiO₂ and ZnO, 2.5 eV. Three changes of channel on silica were 0.95 eV off, against 0.57. Six conduction edges by internal photoemission were from 0.4 eV too low to 1.4 eV too high. These figures are from before hydrogen was tethered to the anions in the melt. The channel's gap, which the barrier for electrons subtracts, is unchecked, as are the density, the permittivity and the bonds.", "properties": {}}, "caveats": ["The barriers rest on the dipoles of the film's faces, which the potential and the assumed amount of hydrogen set, and the standard errors leave that out. The potential feels no long-range field, and nothing keeps a film unpolarised. So a stack's barriers are for the film's middle, between faces whose own can differ by 2 eV. An insulator that is grown on a sheet may meet it quite differently, and its screening of the sheet's gap isn't included.", "A stack has a gap if r²SCAN gives it over 0.3 eV at its one k-point. The others are averaged in, and the mean is unsound if they are the majority.", "By our own rule, a cell is partly crystallised if its cations' strongest Bragg peak is over half a perfect crystal's. Glassy ones have 0.15 to 0.4 of it, and some lie between.", "The hybrid's gaps of these glasses can miss those of real films by about 2 eV either way. Silica's is 9.9 eV against a measured 8.9 (Afanas'ev and Stesmans, 2000).", "The quick quench leaves defects in some films, such as molecules of water, or silicon with under four anions."], "against_photoemission": "This very pair wasn't compared. In the check's SiO₂ on monolayer WS₂, the barrier for holes is 0.97 eV above one group's measured value. In the check's SiO₂ on multilayer WS₂, the insulator's conduction edge over the channel's valence edge is 0.59 eV above one group's measured value, and the barrier for holes is 0.85 eV above one group's measured value. This design may miss by another amount.", "this_stack": {"electron_barrier_ev": 1.447, "hole_barrier_ev": 4.654, "r2scan_gap_at_one_k_point_ev": 2.286}, "mean_of_all_stacks": {"electron_barrier_ev": 2.302, "hole_barrier_ev": 3.799, "percent_with_a_gap": 100.0}, "partly_crystallised": false, "strongest_bragg_peak_of_the_cations": 0.197, "closest_pair_across_without_hydrogen": {"atoms": "S–O", "angstrom": 2.94}, "hydrogens_on_no_anion": 0, "oxygens_with_two_or_more_hydrogens": 0, "silicons_with_under_four_anions": 0, "quench_ps": 14.1, "structure_from_learned_potential": {"lattice_angstrom": [[10.97, 0.0, 0.0], [-5.485, 9.5, 0.0], [0.0, 0.0, 26.291]], "sites_fractional": [["W", 0.1601, 0.6667, 0.0657], ["S", 0.8263, 0.3329, 0.0061], ["S", 0.8288, 0.3358, 0.1244], ["W", 0.3261, 0.0004, 0.0656], ["S", 0.9936, 0.6672, 0.006], ["S", 0.9925, 0.6665, 0.1249], ["W", 0.1601, 0.1672, 0.0658], ["S", 0.8264, 0.8346, 0.0066], ["S", 0.8265, 0.8326, 0.1254], ["W", 0.3265, 0.5002, 0.0659], ["S", 0.9925, 0.166, 0.0065], ["S", 0.9941, 0.1685, 0.1256], ["W", 0.4924, 0.8324, 0.0668], ["S", 0.1607, 0.5008, 0.0061], ["S", 0.1599, 0.5008, 0.1253], ["W", 0.4924, 0.3332, 0.0652], ["S", 0.1597, 0.0005, 0.0061], ["S", 0.1598, 0.0005, 0.1253], ["W", 0.6594, 0.6667, 0.0656], ["S", 0.326, 0.3337, 0.006], ["S", 0.3269, 0.3337, 0.1253], ["W", 0.8281, 0.0006, 0.0667], ["S", 0.4931, 0.6679, 0.0065], ["S", 0.4933, 0.6662, 0.1258], ["W", 0.6602, 0.1688, 0.0663], ["S", 0.3281, 0.8337, 0.0067], ["S", 0.3259, 0.834, 0.1254], ["W", 0.8265, 0.5002, 0.0652], ["S", 0.4941, 0.1666, 0.0061], ["S", 0.4922, 0.1673, 0.1246], ["W", 0.9932, 0.8337, 0.0657], ["S", 0.6599, 0.5005, 0.0058], ["S", 0.6589, 0.4993, 0.1242], ["W", 0.9944, 0.3346, 0.0655], ["S", 0.6602, 0.0006, 0.009], ["S", 0.6603, 0.0019, 0.1258], ["O", 0.0537, 0.2375, 0.7413], ["O", 0.3092, 0.0664, 0.615], ["O", 0.4285, 0.3721, 0.8176], ["O", 0.3951, 0.1801, 0.2449], ["O", 0.9782, 0.2924, 0.2549], ["O", 0.8636, 0.0638, 0.5571], ["O", 0.5742, 0.4222, 0.6104], ["Si", 0.0641, 0.3618, 0.781], ["Si", 0.113, 0.6423, 0.7469], ["O", 0.9555, 0.0719, 0.6632], ["O", 0.2828, 0.4512, 0.5729], ["O", 0.9291, 0.9918, 0.4706], ["O", 0.6724, 0.8417, 0.6249], ["O", 0.6098, 0.9264, 0.3477], ["Zr", 0.2325, 0.9921, 0.5427], ["O", 0.3983, 0.5696, 0.6547], ["Si", 0.5569, 0.3826, 0.7832], ["Si", 0.4091, 0.8707, 0.7458], ["O", 0.3082, 0.4829, 0.4754], ["O", 0.1838, 0.3751, 0.8203], ["O", 0.1211, 0.7912, 0.5666], ["Si", 0.1698, 0.6707, 0.558], ["O", 0.5542, 0.1409, 0.3105], ["O", 0.0968, 0.4721, 0.3348], ["Zr", 0.9496, 0.6256, 0.6297], ["O", 0.573, 0.0123, 0.4479], ["O", 0.6418, 0.7292, 0.294], ["O", 0.6963, 0.5492, 0.7872], ["O", 0.6626, 0.4726, 0.5162], ["Si", 0.9949, 0.0786, 0.5221], ["Zr", 0.1995, 0.9334, 0.6754], ["Si", 0.4698, 0.6382, 0.7117], ["O", 0.6691, 0.2375, 0.2134], ["Si", 0.7551, 0.1238, 0.5505], ["Si", 0.7714, 0.3981, 0.3656], ["Si", 0.4925, 0.577, 0.295], ["O", 0.3739, 0.9607, 0.7069], ["O", 0.8636, 0.975, 0.3068], ["O", 0.7706, 0.5038, 0.2257], ["Si", 0.6531, 0.5452, 0.5688], ["O", 0.1164, 0.496, 0.7429], ["Zr", 0.8763, 0.9035, 0.6187], ["Si", 0.3093, 0.6298, 0.4667], ["O", 0.3161, 0.7312, 0.5889], ["O", 0.6519, 0.759, 0.8102], ["O", 0.4072, 0.5829, 0.8591], ["Zr", 0.4645, 0.2651, 0.6566], ["Zr", 0.0219, 0.022, 0.7742], ["O", 0.8838, 0.8185, 0.7592], ["O", 0.5061, 0.3436, 0.7257], ["O", 0.8742, 0.5441, 0.393], ["O", 0.6626, 0.9799, 0.8955], ["O", 0.6324, 0.4024, 0.3446], ["O", 0.5502, 0.2179, 0.4829], ["O", 0.1715, 0.0475, 0.7224], ["O", 0.1828, 0.6288, 0.4997], ["Si", 0.4819, 0.3785, 0.3708], ["Zr", 0.8362, 0.455, 0.823], ["O", 0.9865, 0.8289, 0.6527], ["O", 0.7827, 0.2048, 0.4968], ["O", 0.9269, 0.3389, 0.8104], ["O", 0.8679, 0.0523, 0.8012], ["O", 0.0396, 0.9942, 0.5625], ["O", 0.7292, 0.2715, 0.4056], ["O", 0.0476, 0.0191, 0.3819], ["Si", 0.5397, 0.9883, 0.3059], ["O", 0.4546, 0.7572, 0.4961], ["Si", 0.6928, 0.8921, 0.3017], ["O", 0.4621, 0.7799, 0.712], ["Si", 0.5269, 0.3519, 0.4866], ["O", 0.1231, 0.0343, 0.8355], ["Si", 0.2658, 0.4125, 0.6335], ["O", 0.988, 0.7928, 0.4352], ["Si", 0.9769, 0.7105, 0.3816], ["O", 0.1058, 0.7016, 0.6895], ["O", 0.2596, 0.7591, 0.7728], ["O", 0.8199, 0.4425, 0.6587], ["O", 0.3657, 0.2216, 0.3549], ["Si", 0.7221, 0.7043, 0.7682], ["O", 0.7831, 0.2332, 0.5943], ["O", 0.8059, 0.6662, 0.5896], ["Zr", 0.603, 0.3366, 0.2602], ["O", 0.0356, 0.5587, 0.2529], ["O", 0.5117, 0.4678, 0.2601], ["O", 0.5274, 0.9604, 0.7867], ["Si", 0.4914, 0.9215, 0.4973], ["O", 0.2952, 0.2914, 0.6482], ["Si", 0.3526, 0.4669, 0.8144], ["O", 0.1792, 0.0357, 0.4739], ["Zr", 0.2563, 0.6693, 0.3374], ["O", 0.6332, 0.966, 0.2599], ["O", 0.8502, 0.2327, 0.6893], ["O", 0.979, 0.6118, 0.7803], ["O", 0.1051, 0.3608, 0.65], ["Si", 0.9807, 0.9359, 0.3277], ["Si", 0.9868, 0.4198, 0.2885], ["Si", 0.9923, 0.2256, 0.683], ["O", 0.5621, 0.6186, 0.5538], ["O", 0.3665, 0.8903, 0.3055], ["O", 0.1114, 0.9837, 0.2902], ["Si", 0.2722, 0.3698, 0.5199], ["O", 0.5992, 0.9755, 0.5477], ["O", 0.0375, 0.5429, 0.5862], ["O", 0.3728, 0.6222, 0.2899], ["O", 0.8571, 0.5096, 0.893], ["Zr", 0.3196, 0.0685, 0.3028], ["O", 0.8293, 0.3715, 0.3129], ["O", 0.5958, 0.1883, 0.6609], ["O", 0.3831, 0.5317, 0.7566], ["O", 0.6343, 0.3064, 0.8082], ["Si", 0.0397, 0.9595, 0.4386], ["Si", 0.76, 0.2747, 0.6519], ["Si", 0.6621, 0.1822, 0.4557], ["O", 0.4637, 0.5077, 0.3531], ["O", 0.3587, 0.9364, 0.5102], ["O", 0.5131, 0.3998, 0.431], ["O", 0.9039, 0.7683, 0.3412], ["Zr", 0.6781, 0.9515, 0.8251], ["O", 0.1265, 0.7444, 0.3604], ["O", 0.6318, 0.6727, 0.7148], ["O", 0.3792, 0.3051, 0.5182], ["Zr", 0.4994, 0.7351, 0.5871], ["O", 0.1127, 0.2406, 0.5153], ["O", 0.3176, 0.6696, 0.4087], ["H", 0.9585, 0.5766, 0.245], ["H", 0.8047, 0.4605, 0.202], ["H", 0.9533, 0.2047, 0.2715], ["H", 0.6573, 0.1453, 0.2189], ["H", 0.507, 0.6494, 0.8558], ["H", 0.6695, 0.0012, 0.9312], ["H", 0.898, 0.5566, 0.9245], ["H", 0.2173, 0.057, 0.8435]]}, "structure_after_r2scan": {"lattice_angstrom": [[10.97, 0.0, 0.0], [-5.485, 9.5, 0.0], [0.0, 0.0, 26.291]], "sites_fractional": [["W", 0.1626, 0.7066, 0.0601], ["S", 0.8291, 0.3735, 0.0006], ["S", 0.8307, 0.3754, 0.1197], ["W", 0.3285, 0.04, 0.0599], ["S", 0.9957, 0.7067, 0.0005], ["S", 0.9957, 0.7067, 0.1197], ["W", 0.1624, 0.207, 0.0601], ["S", 0.8287, 0.8737, 0.0008], ["S", 0.8292, 0.8734, 0.1204], ["W", 0.3291, 0.5404, 0.0602], ["S", 0.9953, 0.2065, 0.0005], ["S", 0.9965, 0.2078, 0.1201], ["W", 0.4948, 0.8729, 0.0606], ["S", 0.1626, 0.5403, 0.0002], ["S", 0.1625, 0.5403, 0.12], ["W", 0.4951, 0.3734, 0.0599], ["S", 0.1619, 0.0401, 0.0004], ["S", 0.1623, 0.0403, 0.1199], ["W", 0.662, 0.707, 0.0604], ["S", 0.3286, 0.3737, 0.0003], ["S", 0.3289, 0.3737, 0.1199], ["W", 0.8298, 0.0404, 0.0607], ["S", 0.4959, 0.7074, 0.0006], ["S", 0.4951, 0.7064, 0.1203], ["W", 0.6623, 0.2086, 0.0606], ["S", 0.3292, 0.8733, 0.0005], ["S", 0.3283, 0.8736, 0.1201], ["W", 0.8287, 0.5402, 0.06], ["S", 0.4956, 0.207, 0.0003], ["S", 0.4938, 0.2063, 0.1195], ["W", 0.9954, 0.8737, 0.0602], ["S", 0.662, 0.5407, 0.0004], ["S", 0.6617, 0.5396, 0.1199], ["W", 0.9962, 0.3741, 0.06], ["S", 0.6626, 0.0414, 0.0022], ["S", 0.6621, 0.0406, 0.1199], ["O", 0.0622, 0.2292, 0.7418], ["O", 0.3161, 0.0547, 0.6137], ["O", 0.4399, 0.3777, 0.8232], ["O", 0.3978, 0.1708, 0.245], ["O", 0.9939, 0.3048, 0.2565], ["O", 0.8655, 0.0618, 0.563], ["O", 0.5761, 0.4063, 0.6143], ["Si", 0.069, 0.3511, 0.7818], ["Si", 0.113, 0.626, 0.7454], ["O", 0.9554, 0.052, 0.6697], ["O", 0.2769, 0.4466, 0.5729], ["O", 0.9244, 0.9838, 0.4752], ["O", 0.6727, 0.8305, 0.6243], ["O", 0.6103, 0.9207, 0.3496], ["Zr", 0.2328, 0.9823, 0.5427], ["O", 0.3884, 0.5541, 0.6563], ["Si", 0.5516, 0.368, 0.7849], ["Si", 0.4108, 0.8547, 0.7464], ["O", 0.3057, 0.4727, 0.4751], ["O", 0.1888, 0.3716, 0.822], ["O", 0.1208, 0.7819, 0.5684], ["Si", 0.1679, 0.6601, 0.5588], ["O", 0.5574, 0.1336, 0.311], ["O", 0.1086, 0.454, 0.3457], ["Zr", 0.9458, 0.6094, 0.631], ["O", 0.5734, 0.0031, 0.4507], ["O", 0.6401, 0.718, 0.298], ["O", 0.6988, 0.5291, 0.7818], ["O", 0.6601, 0.4615, 0.519], ["Si", 0.9925, 0.0712, 0.5264], ["Zr", 0.2047, 0.9137, 0.672], ["Si", 0.469, 0.6222, 0.712], ["O", 0.6718, 0.2402, 0.2127], ["Si", 0.7509, 0.1138, 0.5544], ["Si", 0.7732, 0.3912, 0.37], ["Si", 0.4912, 0.5666, 0.2983], ["O", 0.3764, 0.9408, 0.7052], ["O", 0.8611, 0.9633, 0.309], ["O", 0.7879, 0.5055, 0.2394], ["Si", 0.648, 0.5295, 0.5725], ["O", 0.1161, 0.4798, 0.7414], ["Zr", 0.8758, 0.8874, 0.6214], ["Si", 0.3101, 0.6215, 0.4671], ["O", 0.3124, 0.7205, 0.5912], ["O", 0.6502, 0.7346, 0.8048], ["O", 0.4041, 0.585, 0.8607], ["Zr", 0.455, 0.2483, 0.6601], ["Zr", 0.0163, 0.0034, 0.7644], ["O", 0.8836, 0.7961, 0.7522], ["O", 0.4834, 0.3246, 0.7294], ["O", 0.8727, 0.5378, 0.3976], ["O", 0.6877, 0.9425, 0.8942], ["O", 0.6366, 0.3945, 0.3461], ["O", 0.545, 0.2038, 0.4889], ["O", 0.1815, 0.0345, 0.7172], ["O", 0.1837, 0.62, 0.5006], ["Si", 0.4846, 0.3681, 0.3721], ["Zr", 0.8329, 0.4375, 0.8195], ["O", 0.988, 0.8137, 0.6534], ["O", 0.7812, 0.1952, 0.5007], ["O", 0.9281, 0.3227, 0.81], ["O", 0.8529, 0.0243, 0.7867], ["O", 0.0378, 0.9839, 0.5654], ["O", 0.7231, 0.266, 0.4112], ["O", 0.0407, 0.012, 0.3851], ["Si", 0.5409, 0.9799, 0.3063], ["O", 0.4549, 0.7449, 0.4991], ["Si", 0.6909, 0.8811, 0.304], ["O", 0.4718, 0.7695, 0.7132], ["Si", 0.5249, 0.3407, 0.4892], ["O", 0.1058, 0.0228, 0.8282], ["Si", 0.2596, 0.3997, 0.6327], ["O", 0.9826, 0.7863, 0.4394], ["Si", 0.9769, 0.7043, 0.3862], ["O", 0.108, 0.6843, 0.6879], ["O", 0.2594, 0.7414, 0.7716], ["O", 0.8245, 0.4302, 0.6639], ["O", 0.369, 0.2123, 0.3556], ["Si", 0.7225, 0.6831, 0.7631], ["O", 0.7616, 0.2181, 0.5977], ["O", 0.8013, 0.6535, 0.5923], ["Zr", 0.6053, 0.3324, 0.2615], ["O", 0.0669, 0.5716, 0.2736], ["O", 0.5093, 0.457, 0.2633], ["O", 0.5224, 0.9419, 0.7896], ["Si", 0.4903, 0.9091, 0.4991], ["O", 0.2903, 0.2772, 0.6432], ["Si", 0.3583, 0.466, 0.8173], ["O", 0.1762, 0.0299, 0.4759], ["Zr", 0.2529, 0.661, 0.3383], ["O", 0.6308, 0.9507, 0.2611], ["O", 0.8458, 0.2114, 0.6906], ["O", 0.9784, 0.596, 0.778], ["O", 0.0969, 0.341, 0.6491], ["Si", 0.9802, 0.9289, 0.3302], ["Si", 0.9997, 0.4115, 0.2995], ["Si", 0.9904, 0.2097, 0.685], ["O", 0.553, 0.5991, 0.5585], ["O", 0.3671, 0.8819, 0.3059], ["O", 0.1128, 0.9781, 0.2937], ["Si", 0.2698, 0.3626, 0.5207], ["O", 0.5968, 0.964, 0.5499], ["O", 0.0331, 0.5304, 0.5856], ["O", 0.3717, 0.6119, 0.2931], ["O", 0.8485, 0.5062, 0.8871], ["Zr", 0.3214, 0.0595, 0.3025], ["O", 0.841, 0.3582, 0.3216], ["O", 0.5934, 0.1825, 0.671], ["O", 0.3842, 0.5221, 0.7584], ["O", 0.6283, 0.2887, 0.8078], ["Si", 0.034, 0.9527, 0.4415], ["Si", 0.7547, 0.261, 0.657], ["Si", 0.659, 0.1726, 0.4602], ["O", 0.4658, 0.4982, 0.3565], ["O", 0.3545, 0.9198, 0.5109], ["O", 0.5155, 0.3849, 0.4327], ["O", 0.9075, 0.7615, 0.3443], ["Zr", 0.6773, 0.9246, 0.8219], ["O", 0.1288, 0.7377, 0.3681], ["O", 0.6282, 0.6477, 0.7102], ["O", 0.3776, 0.2992, 0.5202], ["Zr", 0.4958, 0.7234, 0.5885], ["O", 0.1106, 0.2321, 0.5179], ["O", 0.3255, 0.6708, 0.4102], ["H", 0.9981, 0.5978, 0.263], ["H", 0.8296, 0.4811, 0.2116], ["H", 0.9146, 0.2112, 0.2525], ["H", 0.6187, 0.1449, 0.2011], ["H", 0.5006, 0.63, 0.8717], ["H", 0.6898, 0.9812, 0.9273], ["H", 0.8991, 0.553, 0.9175], ["H", 0.1748, 0.0328, 0.8528]]}, "definitions": "The barrier for holes is the channel's valence edge less the insulator's, and that for electrons is the insulator's conduction edge less the channel's. By our own rule, the glass's valence edge passes over one filled level for every 20 anions, which in oxides usually puts it 0.2 to 0.7 eV under the highest, and with nitrogen can put it further. Its conduction edge passes over up to as many empty levels that are spread over fewer than ten atoms.", "run_times": ["r²SCAN and HSE06 on the channel in our DFT code, 2 runs (3 to 12 atoms): 22 to 28 s each on 16 vCPUs (AMD EPYC, Intel Xeon).", "melt, quench and vibrations of the glass with PET-MAD, 6 runs (111 atoms): 1,100 to 2,789 s each on 4 vCPUs (AMD EPYC, Intel Xeon).", "r²SCAN relaxation of the glass in our DFT code, 6 runs (111 atoms): 137 to 367 s each on 16 vCPUs (AMD EPYC, Intel Xeon).", "levels of the glass in our DFT code, once with HSE06 and twice with dielectric-dependent PBE0, 6 runs (111 atoms): 236 to 490 s each on 16 vCPUs (AMD EPYC, Intel Xeon).", "melt and quench of the film with PET-MAD, 16 runs (132 atoms): 725 to 1,643 s each on 4 vCPUs (AMD EPYC, Intel Xeon).", "relaxation of the sheet on the film with PET-MAD and D3, 16 runs (168 atoms): 282 to 902 s each on 4 vCPUs (AMD EPYC, Intel Xeon).", "r²SCAN+rVV10 relaxation of the stack in our DFT code, 16 runs (168 atoms): 51 to 141 s each on 16 vCPUs (AMD EPYC, Intel Xeon)."]}